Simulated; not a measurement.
{"material": "amorphous La₀.₉Zr₀.₁O₀.₉₄N₀.₄ on GaN", "family": "amorphous insulators on GaN and silicon carbide", "design": {"channel": "GaN", "host": "La", "guest": "Zr", "share": 0.1, "nitrogen": 0.3}, "what": "one periodic stack of partly crystallised La₀.₉Zr₀.₁O₀.₉₄N₀.₄ and GaN(0001), with two interfaces", "formula": "Ga120La37Zr4H18N139O44", "method": "Quenched from the melt with the learned potential PET-MAD, and partly relaxed in r²SCAN with the channel's inner planes held. The barriers use this stack's line-up, HSE06 edges for the channel, and dielectric-dependent PBE0 edges for the vibrating glass. The channel is two mirrored halves, whose backs are capped with hydrogen and face each other across a gap.", "check_against_measurements": {"summary": "Barriers for holes were compared with 18 photoemission values from three groups, mostly of simple oxides on GaN. A change of insulator within one group's values was 0.63 eV off, against 1.03 eV for predicting no change, but among the metal oxides alone it was hardly better than predicting no change. Barriers for electrons failed the same check (1.6 eV off, no better than no change), and oxynitrides, the interface's own dipole and the other properties are unchecked.", "properties": {"barrier for holes": {"bar": "missed, with an error in a change of 0.63 eV, where 0.5 was allowed and predicting no change gives 1.03", "least_change_taken_as_resolved": "0.65 eV"}}, "failed": {"barrier for electrons": "an error in a change of 1.63 eV, against a bar of 0.50 and 1.60 for predicting no change"}}, "known_limit": "Against 12 measured cases on GaN and SiC, ten of this method's conduction edges were within about 0.8 eV, as often high as low. MgO's was about 3 eV too low, and that of an oxide of Al and Ti 1.5 eV too high. So a change in the barrier for electrons between insulators was no better than predicting none.", "caveats": ["By our own rule, a cell is partly crystallised if its cations' strongest Bragg peak is over half a perfect crystal's. Glassy ones have 0.15 to 0.4 of it, and some lie between.", "The hybrid's gaps of these glasses can miss those of real films by about 2 eV either way. Silica's is 9.9 eV against a measured 8.9 (Afanas'ev and Stesmans, 2000), and MgO's barriers on GaN are 2.3 eV for holes and 0.1 for electrons, against a measured 1.2 and 2.8 (Supardan and colleagues, 2019)."], "against_photoemission": "This very pair wasn't compared. In the check's La₂O₃ on GaN, the barrier for holes is 0.97 eV below one group's measured value. Nitrogen moves the valence edge, and this design may miss by another amount.", "quench_ps": 13.8, "partly_crystallised": true, "strongest_bragg_peak_of_the_cations": 0.573, "barriers_ev": {"electrons": 0.704, "holes": -0.713}, "r2scan_gap_at_one_k_point_ev": 1.303, "largest_force_left_ev_angstrom": 0.121, "structure_from_learned_potential": {"lattice_angstrom": [[9.567, 5.524, 0.0], [-9.567, 5.524, 0.0], [0.0, 0.0, 48.951]], "sites_fractional": [["Ga", 0.0084, 0.5054, 0.5776], ["Ga", 0.1678, 0.8519, 0.5733], ["Ga", 0.0136, 0.9989, 0.5729], ["Ga", 0.155, 0.3236, 0.5729], ["Ga", 0.3423, 0.6687, 0.5791], ["Ga", 0.3076, 0.1443, 0.5709], ["Ga", 0.4905, 0.4918, 0.5662], ["Ga", 0.6817, 0.8328, 0.5734], ["Ga", 0.4962, 0.9923, 0.5748], ["Ga", 0.6641, 0.3269, 0.5751], ["Ga", 0.8284, 0.6607, 0.5664], ["Ga", 0.8283, 0.1572, 0.5749], ["N", 0.1731, 0.6771, 0.564], ["N", 0.3394, 0.9989, 0.5578], ["N", 0.1628, 0.1692, 0.5567], ["N", 0.3253, 0.4968, 0.5611], ["N", 0.5087, 0.831, 0.5621], ["N", 0.4899, 0.3218, 0.5624], ["N", 0.6601, 0.6564, 0.5585], ["N", 0.8449, 0.0009, 0.5601], ["N", 0.6622, 0.1615, 0.561], ["N", 0.8331, 0.4948, 0.5621], ["N", 0.9926, 0.825, 0.5583], ["N", 0.9931, 0.3339, 0.5615], ["Ga", 0.168, 0.6684, 0.5222], ["Ga", 0.3349, 0.9993, 0.519], ["Ga", 0.1659, 0.1674, 0.5183], ["Ga", 0.3295, 0.5001, 0.52], ["Ga", 0.5004, 0.833, 0.5215], ["Ga", 0.499, 0.3296, 0.5199], ["Ga", 0.6662, 0.6675, 0.5182], ["Ga", 0.8356, 0.0014, 0.5204], ["Ga", 0.6657, 0.1647, 0.521], ["Ga", 0.8343, 0.4972, 0.5203], ["Ga", 0.0009, 0.8342, 0.5186], ["Ga", 0.998, 0.3331, 0.5211], ["N", 0.0, 0.5, 0.507], ["N", 0.1667, 0.8333, 0.507], ["N", 0.0, 0.0, 0.507], ["N", 0.1667, 0.3333, 0.507], ["N", 0.3333, 0.6667, 0.507], ["N", 0.3333, 0.1667, 0.507], ["N", 0.5, 0.5, 0.507], ["N", 0.6667, 0.8333, 0.507], ["N", 0.5, 0.0, 0.507], ["N", 0.6667, 0.3333, 0.507], ["N", 0.8333, 0.6667, 0.507], ["N", 0.8333, 0.1667, 0.507], ["Ga", 0.0, 0.5, 0.4671], ["Ga", 0.1667, 0.8333, 0.4671], ["Ga", 0.0, 0.0, 0.4671], ["Ga", 0.1667, 0.3333, 0.4671], ["Ga", 0.3333, 0.6667, 0.4671], ["Ga", 0.3333, 0.1667, 0.4671], ["Ga", 0.5, 0.5, 0.4671], ["Ga", 0.6667, 0.8333, 0.4671], ["Ga", 0.5, 0.0, 0.4671], ["Ga", 0.6667, 0.3333, 0.4671], ["Ga", 0.8333, 0.6667, 0.4671], ["Ga", 0.8333, 0.1667, 0.4671], ["N", 0.1667, 0.6667, 0.454], ["N", 0.3333, 1.0, 0.454], ["N", 0.1667, 0.1667, 0.454], ["N", 0.3333, 0.5, 0.454], ["N", 0.5, 0.8333, 0.454], ["N", 0.5, 0.3333, 0.454], ["N", 0.6667, 0.6667, 0.454], ["N", 0.8333, 1.0, 0.454], ["N", 0.6667, 0.1667, 0.454], ["N", 0.8333, 0.5, 0.454], ["N", 0.0, 0.8333, 0.454], ["N", 1.0, 0.3333, 0.454], ["Ga", 0.1667, 0.6667, 0.414], ["Ga", 0.3333, 1.0, 0.414], ["Ga", 0.1667, 0.1667, 0.414], ["Ga", 0.3333, 0.5, 0.414], ["Ga", 0.5, 0.8333, 0.414], ["Ga", 0.5, 0.3333, 0.414], ["Ga", 0.6667, 0.6667, 0.414], ["Ga", 0.8333, 1.0, 0.414], ["Ga", 0.6667, 0.1667, 0.414], ["Ga", 0.8333, 0.5, 0.414], ["Ga", 0.0, 0.8333, 0.414], ["Ga", 1.0, 0.3333, 0.414], ["N", 0.0, 0.5, 0.4009], ["N", 0.1667, 0.8333, 0.4009], ["N", 0.0, 0.0, 0.4009], ["N", 0.1667, 0.3333, 0.4009], ["N", 0.3333, 0.6667, 0.4009], ["N", 0.3333, 0.1667, 0.4009], ["N", 0.5, 0.5, 0.4009], ["N", 0.6667, 0.8333, 0.4009], ["N", 0.5, 0.0, 0.4009], ["N", 0.6667, 0.3333, 0.4009], ["N", 0.8333, 0.6667, 0.4009], ["N", 0.8333, 0.1667, 0.4009], ["Ga", 0.0, 0.5, 0.361], ["Ga", 0.1667, 0.8333, 0.361], ["Ga", 0.0, 0.0, 0.361], ["Ga", 0.1667, 0.3333, 0.361], ["Ga", 0.3333, 0.6667, 0.361], ["Ga", 0.3333, 0.1667, 0.361], ["Ga", 0.5, 0.5, 0.361], ["Ga", 0.6667, 0.8333, 0.361], ["Ga", 0.5, 0.0, 0.361], ["Ga", 0.6667, 0.3333, 0.361], ["Ga", 0.8333, 0.6667, 0.361], ["Ga", 0.8333, 0.1667, 0.361], ["N", 0.1667, 0.6667, 0.3479], ["N", 0.3333, 1.0, 0.3479], ["N", 0.1667, 0.1667, 0.3479], ["N", 0.3333, 0.5, 0.3479], ["N", 0.5, 0.8333, 0.3479], ["N", 0.5, 0.3333, 0.3479], ["N", 0.6667, 0.6667, 0.3479], ["N", 0.8333, 1.0, 0.3479], ["N", 0.6667, 0.1667, 0.3479], ["N", 0.8333, 0.5, 0.3479], ["N", 0.0, 0.8333, 0.3479], ["N", 1.0, 0.3333, 0.3479], ["H", 0.3333, 1.0, 0.327], ["H", 0.1667, 0.1667, 0.327], ["H", 0.3333, 0.5, 0.327], ["H", 0.5, 0.8333, 0.327], ["H", 0.6667, 0.6667, 0.327], ["H", 0.6667, 0.1667, 0.327], ["H", 0.8333, 0.5, 0.327], ["H", 0.0, 0.8333, 0.327], ["H", 1.0, 0.3333, 0.327], ["Ga", 0.0174, 0.528, 1.0], ["Ga", 0.1579, 0.8109, 0.9996], ["Ga", 0.0055, 0.0026, 0.9978], ["Ga", 0.1689, 0.3396, 0.9965], ["Ga", 0.3449, 0.6724, 0.998], ["Ga", 0.3339, 0.1629, 0.0085], ["Ga", 0.4961, 0.485, 0.9945], ["Ga", 0.6719, 0.8432, 0.9995], ["Ga", 0.5029, 0.0115, 0.0002], ["Ga", 0.6692, 0.3345, 0.009], ["Ga", 0.8256, 0.6645, 0.9976], ["Ga", 0.8401, 0.188, 0.9977], ["N", 0.1865, 0.6706, 0.0169], ["N", 0.3243, 0.9904, 0.0131], ["N", 0.1696, 0.1724, 0.012], ["N", 0.339, 0.5, 0.0105], ["N", 0.5053, 0.8437, 0.0121], ["N", 0.5008, 0.3313, 0.0152], ["N", 0.6599, 0.6649, 0.0111], ["N", 0.8427, 0.0146, 0.0109], ["N", 0.6715, 0.1693, 0.0148], ["N", 0.8363, 0.5045, 0.0128], ["N", 0.9966, 0.8312, 0.0116], ["N", 0.0081, 0.3489, 0.0114], ["Ga", 0.1697, 0.667, 0.0547], ["Ga", 0.3317, 0.9954, 0.0538], ["Ga", 0.1639, 0.1676, 0.0534], ["Ga", 0.3341, 0.5007, 0.0513], ["Ga", 0.4995, 0.8329, 0.0524], ["Ga", 0.5, 0.3359, 0.0553], ["Ga", 0.6651, 0.6661, 0.0516], ["Ga", 0.8345, 0.002, 0.0519], ["Ga", 0.6677, 0.1644, 0.0545], ["Ga", 0.837, 0.5038, 0.0539], ["Ga", 0.9995, 0.8332, 0.0521], ["Ga", 0.0018, 0.3359, 0.052], ["N", 0.0, 0.5, 0.0661], ["N", 0.1667, 0.8333, 0.0661], ["N", 0.0, 0.0, 0.0661], ["N", 0.1667, 0.3333, 0.0661], ["N", 0.3333, 0.6667, 0.0661], ["N", 0.3333, 0.1667, 0.0661], ["N", 0.5, 0.5, 0.0661], ["N", 0.6667, 0.8333, 0.0661], ["N", 0.5, 0.0, 0.0661], ["N", 0.6667, 0.3333, 0.0661], ["N", 0.8333, 0.6667, 0.0661], ["N", 0.8333, 0.1667, 0.0661], ["Ga", 0.0, 0.5, 0.1061], ["Ga", 0.1667, 0.8333, 0.1061], ["Ga", 0.0, 0.0, 0.1061], ["Ga", 0.1667, 0.3333, 0.1061], ["Ga", 0.3333, 0.6667, 0.1061], ["Ga", 0.3333, 0.1667, 0.1061], ["Ga", 0.5, 0.5, 0.1061], ["Ga", 0.6667, 0.8333, 0.1061], ["Ga", 0.5, 0.0, 0.1061], ["Ga", 0.6667, 0.3333, 0.1061], ["Ga", 0.8333, 0.6667, 0.1061], ["Ga", 0.8333, 0.1667, 0.1061], ["N", 0.1667, 0.6667, 0.1192], ["N", 0.3333, 1.0, 0.1192], ["N", 0.1667, 0.1667, 0.1192], ["N", 0.3333, 0.5, 0.1192], ["N", 0.5, 0.8333, 0.1192], ["N", 0.5, 0.3333, 0.1192], ["N", 0.6667, 0.6667, 0.1192], ["N", 0.8333, 1.0, 0.1192], ["N", 0.6667, 0.1667, 0.1192], ["N", 0.8333, 0.5, 0.1192], ["N", 0.0, 0.8333, 0.1192], ["N", 1.0, 0.3333, 0.1192], ["Ga", 0.1667, 0.6667, 0.1592], ["Ga", 0.3333, 1.0, 0.1592], ["Ga", 0.1667, 0.1667, 0.1592], ["Ga", 0.3333, 0.5, 0.1592], ["Ga", 0.5, 0.8333, 0.1592], ["Ga", 0.5, 0.3333, 0.1592], ["Ga", 0.6667, 0.6667, 0.1592], ["Ga", 0.8333, 1.0, 0.1592], ["Ga", 0.6667, 0.1667, 0.1592], ["Ga", 0.8333, 0.5, 0.1592], ["Ga", 0.0, 0.8333, 0.1592], ["Ga", 1.0, 0.3333, 0.1592], ["N", 0.0, 0.5, 0.1722], ["N", 0.1667, 0.8333, 0.1722], ["N", 0.0, 0.0, 0.1722], ["N", 0.1667, 0.3333, 0.1722], ["N", 0.3333, 0.6667, 0.1722], ["N", 0.3333, 0.1667, 0.1722], ["N", 0.5, 0.5, 0.1722], ["N", 0.6667, 0.8333, 0.1722], ["N", 0.5, 0.0, 0.1722], ["N", 0.6667, 0.3333, 0.1722], ["N", 0.8333, 0.6667, 0.1722], ["N", 0.8333, 0.1667, 0.1722], ["Ga", 0.0, 0.5, 0.2122], ["Ga", 0.1667, 0.8333, 0.2122], ["Ga", 0.0, 0.0, 0.2122], ["Ga", 0.1667, 0.3333, 0.2122], ["Ga", 0.3333, 0.6667, 0.2122], ["Ga", 0.3333, 0.1667, 0.2122], ["Ga", 0.5, 0.5, 0.2122], ["Ga", 0.6667, 0.8333, 0.2122], ["Ga", 0.5, 0.0, 0.2122], ["Ga", 0.6667, 0.3333, 0.2122], ["Ga", 0.8333, 0.6667, 0.2122], ["Ga", 0.8333, 0.1667, 0.2122], ["N", 0.1667, 0.6667, 0.2253], ["N", 0.3333, 1.0, 0.2253], ["N", 0.1667, 0.1667, 0.2253], ["N", 0.3333, 0.5, 0.2253], ["N", 0.5, 0.8333, 0.2253], ["N", 0.5, 0.3333, 0.2253], ["N", 0.6667, 0.6667, 0.2253], ["N", 0.8333, 1.0, 0.2253], ["N", 0.6667, 0.1667, 0.2253], ["N", 0.8333, 0.5, 0.2253], ["N", 0.0, 0.8333, 0.2253], ["N", 1.0, 0.3333, 0.2253], ["H", 0.3333, 1.0, 0.2461], ["H", 0.1667, 0.1667, 0.2461], ["H", 0.3333, 0.5, 0.2461], ["H", 0.5, 0.8333, 0.2461], ["H", 0.6667, 0.6667, 0.2461], ["H", 0.6667, 0.1667, 0.2461], ["H", 0.8333, 0.5, 0.2461], ["H", 0.0, 0.8333, 0.2461], ["H", 1.0, 0.3333, 0.2461], ["Zr", 0.852, 0.1004, 0.6918], ["O", 0.3077, 0.469, 0.8388], ["O", 0.7728, 0.9826, 0.7806], ["La", 0.1555, 0.2617, 0.7459], ["O", 0.2429, 0.0002, 0.7991], ["O", 0.1269, 0.2721, 0.6091], ["N", 0.2088, 0.9291, 0.6685], ["O", 0.1567, 0.3265, 0.9581], ["N", 0.8239, 0.7177, 0.78], ["O", 0.6892, 0.9852, 0.7219], ["La", 0.8012, 0.7914, 0.8713], ["La", 0.7788, 0.6112, 0.6784], ["O", 0.0845, 0.1111, 0.8422], ["N", 0.3998, 0.7606, 0.8029], ["La", 0.7623, 0.4052, 0.8132], ["O", 0.6765, 0.8635, 0.9622], ["La", 0.6215, 0.7565, 0.7997], ["La", 0.8383, 0.3058, 0.6391], ["O", 0.4758, 0.0361, 0.7588], ["N", 0.3618, 0.2745, 0.7671], ["O", 0.44, 0.9615, 0.6124], ["O", 0.9676, 0.0, 0.6891], ["La", 0.9004, 0.1295, 0.8186], ["O", 0.9192, 0.1782, 0.8936], ["La", 0.228, 0.7594, 0.6369], ["La", 0.6084, 0.872, 0.6352], ["N", 0.6884, 0.3291, 0.8933], ["O", 0.0126, 0.6166, 0.8016], ["N", 0.9487, 0.5489, 0.9194], ["La", 0.1362, 0.3122, 0.8737], ["N", 0.1647, 0.0011, 0.5994], ["O", 0.2043, 0.5522, 0.89], ["La", 0.368, 0.7668, 0.7561], ["N", 0.4283, 0.9404, 0.8627], ["O", 0.0741, 0.0198, 0.7484], ["La", 0.4409, 0.9985, 0.6948], ["O", 0.7371, 0.8171, 0.6077], ["N", 0.0955, 0.2797, 0.7905], ["La", 0.9758, 0.6344, 0.7529], ["O", 0.3773, 0.7771, 0.6745], ["La", 0.2798, 0.2085, 0.9412], ["O", 0.7849, 0.1164, 0.6109], ["La", 0.1556, 0.5056, 0.8053], ["O", 0.3001, 0.2531, 0.8934], ["La", 0.0153, 0.8177, 0.8136], ["La", 0.5835, 0.4734, 0.7527], ["La", 0.8239, 0.869, 0.744], ["O", 0.8298, 0.8324, 0.9156], ["O", 0.5637, 0.6348, 0.8864], ["La", 0.1355, 0.5204, 0.9389], ["O", 0.7878, 0.6337, 0.9603], ["O", 0.1502, 0.5523, 0.7519], ["La", 0.8537, 0.0553, 0.9366], ["O", 0.9588, 0.3695, 0.8386], ["O", 0.9306, 0.2415, 0.7249], ["La", 0.4929, 0.6609, 0.7014], ["O", 0.6536, 0.3249, 0.6127], ["O", 0.7003, 0.1694, 0.8081], ["N", 0.3607, 0.6605, 0.6172], ["N", 0.3017, 0.1319, 0.7146], ["La", 0.4356, 0.1631, 0.6301], ["La", 0.0076, 0.789, 0.9381], ["La", 0.4077, 0.7013, 0.8638], ["O", 0.033, 0.7987, 0.8625], ["Zr", 0.115, 0.931, 0.7049], ["O", 0.7621, 0.5678, 0.8498], ["Zr", 0.3971, 0.3006, 0.6895], ["O", 0.909, 0.7386, 0.7155], ["La", 0.6853, 0.1222, 0.8773], ["O", 0.5156, 0.2124, 0.6732], ["La", 0.7266, 0.1511, 0.7573], ["La", 0.6018, 0.6593, 0.9383], ["N", 0.204, 0.8532, 0.7343], ["O", 0.288, 0.4351, 0.6955], ["La", 0.2495, 0.0025, 0.8768], ["N", 0.2466, 0.9702, 0.9213], ["La", 0.0797, 0.0829, 0.6421], ["O", 0.7116, 0.8903, 0.8412], ["O", 0.3593, 0.6818, 0.9589], ["La", 0.4564, 0.0041, 0.8159], ["La", 0.4219, 0.9098, 0.9357], ["O", 0.69, 0.0703, 0.6675], ["O", 0.7646, 0.4009, 0.7647], ["La", 0.5445, 0.4039, 0.8722], ["La", 0.0661, 0.451, 0.7009], ["O", 0.8367, 0.2409, 0.9611], ["O", 0.5019, 0.0779, 0.9657], ["N", 0.3072, 0.2628, 0.6505], ["Zr", 0.2949, 0.0576, 0.7558], ["O", 0.0362, 0.0132, 0.9602], ["N", 0.0791, 0.6697, 0.9693], ["N", 0.9979, 0.2702, 0.6677], ["N", 0.5441, 0.6798, 0.7511], ["La", 0.7418, 0.3845, 0.94], ["La", 0.2874, 0.2496, 0.8131], ["O", 0.5103, 0.278, 0.8313], ["O", 0.6622, 0.741, 0.6698], ["O", 0.6318, 0.9852, 0.9131], ["O", 0.025, 0.5146, 0.6154], ["La", 0.9468, 0.5385, 0.8745], ["La", 0.2457, 0.438, 0.6408], ["N", 0.5773, 0.4838, 0.7046], ["O", 0.9207, 0.5015, 0.6778], ["N", 0.4845, 0.4193, 0.9576]]}, "structure_after_r2scan": {"lattice_angstrom": [[9.567, 5.524, 0.0], [-9.567, 5.524, 0.0], [0.0, 0.0, 48.951]], "sites_fractional": [["Ga", 0.0065, 0.5042, 0.5777], ["Ga", 0.1668, 0.8513, 0.5734], ["Ga", 0.0123, 0.9986, 0.5735], ["Ga", 0.1526, 0.3209, 0.5733], ["Ga", 0.3403, 0.6667, 0.5799], ["Ga", 0.3057, 0.1423, 0.571], ["Ga", 0.4891, 0.492, 0.5675], ["Ga", 0.681, 0.8327, 0.5737], ["Ga", 0.4947, 0.9916, 0.5749], ["Ga", 0.6635, 0.3274, 0.5749], ["Ga", 0.827, 0.6608, 0.5672], ["Ga", 0.8266, 0.1571, 0.5753], ["N", 0.1715, 0.6761, 0.5639], ["N", 0.3382, 0.9977, 0.5576], ["N", 0.1612, 0.1674, 0.5567], ["N", 0.3233, 0.4949, 0.5612], ["N", 0.5076, 0.8304, 0.5622], ["N", 0.4885, 0.3218, 0.5623], ["N", 0.6588, 0.6561, 0.5587], ["N", 0.8436, 0.0008, 0.5603], ["N", 0.6605, 0.1612, 0.5608], ["N", 0.8322, 0.4953, 0.5617], ["N", 0.9911, 0.8247, 0.5584], ["N", 0.9917, 0.3329, 0.5614], ["Ga", 0.1679, 0.6685, 0.5225], ["Ga", 0.335, 0.9994, 0.5191], ["Ga", 0.1657, 0.1673, 0.5186], ["Ga", 0.3293, 0.4998, 0.5205], ["Ga", 0.5004, 0.833, 0.5218], ["Ga", 0.4986, 0.3299, 0.5204], ["Ga", 0.6659, 0.6672, 0.5186], ["Ga", 0.8358, 0.0016, 0.5208], ["Ga", 0.6655, 0.1646, 0.5212], ["Ga", 0.8344, 0.4977, 0.5206], ["Ga", 0.0006, 0.834, 0.519], ["Ga", 0.9978, 0.333, 0.5214], ["N", 0.0, 0.5, 0.507], ["N", 0.1667, 0.8333, 0.507], ["N", 0.0, 0.0, 0.507], ["N", 0.1667, 0.3333, 0.507], ["N", 0.3333, 0.6667, 0.507], ["N", 0.3333, 0.1667, 0.507], ["N", 0.5, 0.5, 0.507], ["N", 0.6667, 0.8333, 0.507], ["N", 0.5, 0.0, 0.507], ["N", 0.6667, 0.3333, 0.507], ["N", 0.8333, 0.6667, 0.507], ["N", 0.8333, 0.1667, 0.507], ["Ga", 0.0, 0.5, 0.4671], ["Ga", 0.1667, 0.8333, 0.4671], ["Ga", 0.0, 0.0, 0.4671], ["Ga", 0.1667, 0.3333, 0.4671], ["Ga", 0.3333, 0.6667, 0.4671], ["Ga", 0.3333, 0.1667, 0.4671], ["Ga", 0.5, 0.5, 0.4671], ["Ga", 0.6667, 0.8333, 0.4671], ["Ga", 0.5, 0.0, 0.4671], ["Ga", 0.6667, 0.3333, 0.4671], ["Ga", 0.8333, 0.6667, 0.4671], ["Ga", 0.8333, 0.1667, 0.4671], ["N", 0.1667, 0.6667, 0.454], ["N", 0.3333, 1.0, 0.454], ["N", 0.1667, 0.1667, 0.454], ["N", 0.3333, 0.5, 0.454], ["N", 0.5, 0.8333, 0.454], ["N", 0.5, 0.3333, 0.454], ["N", 0.6667, 0.6667, 0.454], ["N", 0.8333, 1.0, 0.454], ["N", 0.6667, 0.1667, 0.454], ["N", 0.8333, 0.5, 0.454], ["N", 0.0, 0.8333, 0.454], ["N", 1.0, 0.3333, 0.454], ["Ga", 0.1667, 0.6667, 0.414], ["Ga", 0.3333, 1.0, 0.414], ["Ga", 0.1667, 0.1667, 0.414], ["Ga", 0.3333, 0.5, 0.414], ["Ga", 0.5, 0.8333, 0.414], ["Ga", 0.5, 0.3333, 0.414], ["Ga", 0.6667, 0.6667, 0.414], ["Ga", 0.8333, 1.0, 0.414], ["Ga", 0.6667, 0.1667, 0.414], ["Ga", 0.8333, 0.5, 0.414], ["Ga", 0.0, 0.8333, 0.414], ["Ga", 1.0, 0.3333, 0.414], ["N", 0.0, 0.5, 0.4009], ["N", 0.1667, 0.8333, 0.4009], ["N", 0.0, 0.0, 0.4009], ["N", 0.1667, 0.3333, 0.4009], ["N", 0.3333, 0.6667, 0.4009], ["N", 0.3333, 0.1667, 0.4009], ["N", 0.5, 0.5, 0.4009], ["N", 0.6667, 0.8333, 0.4009], ["N", 0.5, 0.0, 0.4009], ["N", 0.6667, 0.3333, 0.4009], ["N", 0.8333, 0.6667, 0.4009], ["N", 0.8333, 0.1667, 0.4009], ["Ga", 0.0, 0.5, 0.361], ["Ga", 0.1667, 0.8333, 0.361], ["Ga", 0.0, 0.0, 0.361], ["Ga", 0.1667, 0.3333, 0.361], ["Ga", 0.3333, 0.6667, 0.361], ["Ga", 0.3333, 0.1667, 0.361], ["Ga", 0.5, 0.5, 0.361], ["Ga", 0.6667, 0.8333, 0.361], ["Ga", 0.5, 0.0, 0.361], ["Ga", 0.6667, 0.3333, 0.361], ["Ga", 0.8333, 0.6667, 0.361], ["Ga", 0.8333, 0.1667, 0.361], ["N", 0.1667, 0.6667, 0.3479], ["N", 0.3333, 1.0, 0.3479], ["N", 0.1667, 0.1667, 0.3479], ["N", 0.3333, 0.5, 0.3479], ["N", 0.5, 0.8333, 0.3479], ["N", 0.5, 0.3333, 0.3479], ["N", 0.6667, 0.6667, 0.3479], ["N", 0.8333, 1.0, 0.3479], ["N", 0.6667, 0.1667, 0.3479], ["N", 0.8333, 0.5, 0.3479], ["N", 0.0, 0.8333, 0.3479], ["N", 1.0, 0.3333, 0.3479], ["H", 0.3333, 1.0, 0.327], ["H", 0.1667, 0.1667, 0.327], ["H", 0.3333, 0.5, 0.327], ["H", 0.5, 0.8333, 0.327], ["H", 0.6667, 0.6667, 0.327], ["H", 0.6667, 0.1667, 0.327], ["H", 0.8333, 0.5, 0.327], ["H", 0.0, 0.8333, 0.327], ["H", 1.0, 0.3333, 0.327], ["Ga", 0.0156, 0.5282, 1.0], ["Ga", 0.1569, 0.8116, 0.9994], ["Ga", 0.0048, 0.0022, 0.9975], ["Ga", 0.1679, 0.3385, 0.9964], ["Ga", 0.3434, 0.672, 0.9981], ["Ga", 0.3354, 0.1643, 0.0068], ["Ga", 0.494, 0.4836, 0.9946], ["Ga", 0.6709, 0.8428, 0.9994], ["Ga", 0.5026, 0.011, 0.0002], ["Ga", 0.6682, 0.3338, 0.0077], ["Ga", 0.8243, 0.6643, 0.9975], ["Ga", 0.8398, 0.187, 0.9974], ["N", 0.1851, 0.6706, 0.0169], ["N", 0.3242, 0.9913, 0.013], ["N", 0.1697, 0.1717, 0.012], ["N", 0.3374, 0.4997, 0.0109], ["N", 0.5044, 0.8433, 0.0124], ["N", 0.501, 0.3313, 0.0153], ["N", 0.6589, 0.6651, 0.0113], ["N", 0.8423, 0.0144, 0.011], ["N", 0.6713, 0.1694, 0.0147], ["N", 0.8349, 0.5042, 0.0129], ["N", 0.9956, 0.8311, 0.0118], ["N", 0.0072, 0.3489, 0.0114], ["Ga", 0.1696, 0.6671, 0.0546], ["Ga", 0.3314, 0.9959, 0.0534], ["Ga", 0.1645, 0.1676, 0.0529], ["Ga", 0.3338, 0.5005, 0.0512], ["Ga", 0.4995, 0.8331, 0.0523], ["Ga", 0.5, 0.3355, 0.0549], ["Ga", 0.6648, 0.6661, 0.0514], ["Ga", 0.8346, 0.0022, 0.0516], ["Ga", 0.6678, 0.1649, 0.0541], ["Ga", 0.8362, 0.5033, 0.0535], ["Ga", 0.9991, 0.8332, 0.0519], ["Ga", 0.0017, 0.3361, 0.0517], ["N", 0.0, 0.5, 0.0661], ["N", 0.1667, 0.8333, 0.0661], ["N", 0.0, 0.0, 0.0661], ["N", 0.1667, 0.3333, 0.0661], ["N", 0.3333, 0.6667, 0.0661], ["N", 0.3333, 0.1667, 0.0661], ["N", 0.5, 0.5, 0.0661], ["N", 0.6667, 0.8333, 0.0661], ["N", 0.5, 0.0, 0.0661], ["N", 0.6667, 0.3333, 0.0661], ["N", 0.8333, 0.6667, 0.0661], ["N", 0.8333, 0.1667, 0.0661], ["Ga", 0.0, 0.5, 0.1061], ["Ga", 0.1667, 0.8333, 0.1061], ["Ga", 0.0, 0.0, 0.1061], ["Ga", 0.1667, 0.3333, 0.1061], ["Ga", 0.3333, 0.6667, 0.1061], ["Ga", 0.3333, 0.1667, 0.1061], ["Ga", 0.5, 0.5, 0.1061], ["Ga", 0.6667, 0.8333, 0.1061], ["Ga", 0.5, 0.0, 0.1061], ["Ga", 0.6667, 0.3333, 0.1061], ["Ga", 0.8333, 0.6667, 0.1061], ["Ga", 0.8333, 0.1667, 0.1061], ["N", 0.1667, 0.6667, 0.1192], ["N", 0.3333, 1.0, 0.1192], ["N", 0.1667, 0.1667, 0.1192], ["N", 0.3333, 0.5, 0.1192], ["N", 0.5, 0.8333, 0.1192], ["N", 0.5, 0.3333, 0.1192], ["N", 0.6667, 0.6667, 0.1192], ["N", 0.8333, 1.0, 0.1192], ["N", 0.6667, 0.1667, 0.1192], ["N", 0.8333, 0.5, 0.1192], ["N", 0.0, 0.8333, 0.1192], ["N", 1.0, 0.3333, 0.1192], ["Ga", 0.1667, 0.6667, 0.1592], ["Ga", 0.3333, 1.0, 0.1592], ["Ga", 0.1667, 0.1667, 0.1592], ["Ga", 0.3333, 0.5, 0.1592], ["Ga", 0.5, 0.8333, 0.1592], ["Ga", 0.5, 0.3333, 0.1592], ["Ga", 0.6667, 0.6667, 0.1592], ["Ga", 0.8333, 1.0, 0.1592], ["Ga", 0.6667, 0.1667, 0.1592], ["Ga", 0.8333, 0.5, 0.1592], ["Ga", 0.0, 0.8333, 0.1592], ["Ga", 1.0, 0.3333, 0.1592], ["N", 0.0, 0.5, 0.1722], ["N", 0.1667, 0.8333, 0.1722], ["N", 0.0, 0.0, 0.1722], ["N", 0.1667, 0.3333, 0.1722], ["N", 0.3333, 0.6667, 0.1722], ["N", 0.3333, 0.1667, 0.1722], ["N", 0.5, 0.5, 0.1722], ["N", 0.6667, 0.8333, 0.1722], ["N", 0.5, 0.0, 0.1722], ["N", 0.6667, 0.3333, 0.1722], ["N", 0.8333, 0.6667, 0.1722], ["N", 0.8333, 0.1667, 0.1722], ["Ga", 0.0, 0.5, 0.2122], ["Ga", 0.1667, 0.8333, 0.2122], ["Ga", 0.0, 0.0, 0.2122], ["Ga", 0.1667, 0.3333, 0.2122], ["Ga", 0.3333, 0.6667, 0.2122], ["Ga", 0.3333, 0.1667, 0.2122], ["Ga", 0.5, 0.5, 0.2122], ["Ga", 0.6667, 0.8333, 0.2122], ["Ga", 0.5, 0.0, 0.2122], ["Ga", 0.6667, 0.3333, 0.2122], ["Ga", 0.8333, 0.6667, 0.2122], ["Ga", 0.8333, 0.1667, 0.2122], ["N", 0.1667, 0.6667, 0.2253], ["N", 0.3333, 1.0, 0.2253], ["N", 0.1667, 0.1667, 0.2253], ["N", 0.3333, 0.5, 0.2253], ["N", 0.5, 0.8333, 0.2253], ["N", 0.5, 0.3333, 0.2253], ["N", 0.6667, 0.6667, 0.2253], ["N", 0.8333, 1.0, 0.2253], ["N", 0.6667, 0.1667, 0.2253], ["N", 0.8333, 0.5, 0.2253], ["N", 0.0, 0.8333, 0.2253], ["N", 1.0, 0.3333, 0.2253], ["H", 0.3333, 1.0, 0.2461], ["H", 0.1667, 0.1667, 0.2461], ["H", 0.3333, 0.5, 0.2461], ["H", 0.5, 0.8333, 0.2461], ["H", 0.6667, 0.6667, 0.2461], ["H", 0.6667, 0.1667, 0.2461], ["H", 0.8333, 0.5, 0.2461], ["H", 0.0, 0.8333, 0.2461], ["H", 1.0, 0.3333, 0.2461], ["Zr", 0.8465, 0.0985, 0.6921], ["O", 0.3046, 0.4681, 0.8403], ["O", 0.7539, 0.9774, 0.7812], ["La", 0.1467, 0.2613, 0.7482], ["O", 0.2423, 0.9964, 0.7993], ["O", 0.1176, 0.2622, 0.6089], ["N", 0.1624, 0.9107, 0.6655], ["O", 0.151, 0.3241, 0.9585], ["N", 0.8189, 0.7206, 0.7813], ["O", 0.6586, 0.9917, 0.7204], ["La", 0.8015, 0.8022, 0.8707], ["La", 0.776, 0.6127, 0.6792], ["O", 0.0366, 0.0367, 0.8356], ["N", 0.3867, 0.7545, 0.8019], ["La", 0.7455, 0.4101, 0.8127], ["O", 0.6729, 0.8611, 0.9624], ["La", 0.6068, 0.7448, 0.7998], ["La", 0.8308, 0.3051, 0.6402], ["O", 0.4687, 0.0363, 0.7595], ["N", 0.3499, 0.2695, 0.7683], ["O", 0.4342, 0.9601, 0.6119], ["O", 0.9584, 0.9966, 0.6915], ["La", 0.8874, 0.119, 0.8195], ["O", 0.9085, 0.1528, 0.8908], ["La", 0.2249, 0.7642, 0.6379], ["La", 0.601, 0.8676, 0.6354], ["N", 0.6743, 0.3252, 0.893], ["O", 0.9967, 0.603, 0.8034], ["N", 0.9416, 0.54, 0.9194], ["La", 0.1279, 0.329, 0.8739], ["N", 0.1651, 0.9988, 0.5993], ["O", 0.2107, 0.552, 0.8927], ["La", 0.3601, 0.7635, 0.7553], ["N", 0.4204, 0.9383, 0.8629], ["O", 0.0697, 0.0197, 0.7499], ["La", 0.4743, 0.0115, 0.6964], ["O", 0.7377, 0.8171, 0.6078], ["N", 0.0853, 0.2724, 0.793], ["La", 0.9691, 0.6313, 0.7543], ["O", 0.3903, 0.8001, 0.6731], ["La", 0.2726, 0.2039, 0.9394], ["O", 0.7758, 0.1166, 0.6109], ["La", 0.1497, 0.5039, 0.8064], ["O", 0.2842, 0.2446, 0.8915], ["La", 0.0103, 0.821, 0.8148], ["La", 0.5711, 0.469, 0.7521], ["La", 0.8211, 0.868, 0.7454], ["O", 0.8255, 0.8296, 0.9158], ["O", 0.5627, 0.637, 0.8879], ["La", 0.1297, 0.5179, 0.9392], ["O", 0.7849, 0.6334, 0.9607], ["O", 0.1424, 0.5453, 0.7525], ["La", 0.8481, 0.0498, 0.9353], ["O", 0.9715, 0.3685, 0.8434], ["O", 0.9181, 0.232, 0.7258], ["La", 0.4878, 0.6583, 0.7009], ["O", 0.6535, 0.3317, 0.6122], ["O", 0.6971, 0.1771, 0.8097], ["N", 0.3592, 0.6547, 0.6178], ["N", 0.2958, 0.1252, 0.7139], ["La", 0.4389, 0.1673, 0.63], ["La", 0.0021, 0.7838, 0.9369], ["La", 0.415, 0.7093, 0.8639], ["O", 0.0227, 0.7881, 0.8668], ["Zr", 0.1092, 0.9246, 0.7053], ["O", 0.7498, 0.5745, 0.8494], ["Zr", 0.3911, 0.2956, 0.6891], ["O", 0.9017, 0.7346, 0.7171], ["La", 0.6737, 0.1163, 0.8765], ["O", 0.5176, 0.2167, 0.6731], ["La", 0.7181, 0.1536, 0.7586], ["La", 0.6001, 0.6583, 0.938], ["N", 0.1945, 0.8473, 0.7354], ["O", 0.2805, 0.4392, 0.6934], ["La", 0.2403, 0.9947, 0.8768], ["N", 0.2449, 0.9717, 0.9217], ["La", 0.0772, 0.0601, 0.6434], ["O", 0.6742, 0.8756, 0.8426], ["O", 0.3555, 0.6813, 0.9597], ["La", 0.4509, 0.9945, 0.8153], ["La", 0.4164, 0.9083, 0.9356], ["O", 0.6848, 0.0728, 0.667], ["O", 0.7526, 0.3983, 0.7642], ["La", 0.5316, 0.4084, 0.8715], ["La", 0.0564, 0.4458, 0.7022], ["O", 0.8347, 0.2366, 0.9611], ["O", 0.5002, 0.0778, 0.9659], ["N", 0.3038, 0.2574, 0.6502], ["Zr", 0.2877, 0.0547, 0.7559], ["O", 0.0322, 0.0107, 0.9602], ["N", 0.0776, 0.6717, 0.9697], ["N", 0.9868, 0.2659, 0.669], ["N", 0.5389, 0.6746, 0.7505], ["La", 0.7309, 0.3754, 0.9389], ["La", 0.2691, 0.2299, 0.8136], ["O", 0.5025, 0.2919, 0.8305], ["O", 0.6635, 0.7493, 0.6704], ["O", 0.6257, 0.983, 0.9131], ["O", 0.0184, 0.5125, 0.6153], ["La", 0.9301, 0.5345, 0.8743], ["La", 0.2299, 0.4255, 0.6413], ["N", 0.5671, 0.4822, 0.7042], ["O", 0.9121, 0.4957, 0.678], ["N", 0.4798, 0.4137, 0.9583]]}, "definitions": "The barrier for holes is the channel's valence edge less the insulator's, and that for electrons is the insulator's conduction edge less the channel's. By our own rule, the glass's valence edge passes over one filled level for every 20 anions, which in oxides usually puts it 0.2 to 0.7 eV under the highest, and with nitrogen can put it further. Its conduction edge passes over up to as many empty levels that are spread over fewer than ten atoms.", "run_times": ["r²SCAN and HSE06 on the channel's crystal (4 atoms): 11 s on 16 vCPUs (Intel Xeon).", "melt, quench and vibrations of the glass with PET-MAD, 6 runs (94 atoms): 855 to 1,667 s each on 4 vCPUs (AMD EPYC, Intel Xeon).", "r²SCAN relaxation of the glass in the DFT code, 6 runs (94 atoms): 215 to 1,135 s each on 16 vCPUs (AMD EPYC, Intel Xeon).", "levels of the glass in the DFT code, once with HSE06 and twice with dielectric-dependent PBE0, 6 runs (94 atoms): 375 to 855 s each on 16 vCPUs (AMD EPYC, Intel Xeon).", "melt and quench of the insulator on the channel with PET-MAD, 10 runs (272 atoms): 730 to 1,645 s each on 16 vCPUs (AMD EPYC, Intel Xeon).", "r²SCAN relaxation of the stack in the DFT code, 10 runs (362 atoms): 528 to 1,368 s each on 16 vCPUs (AMD EPYC)."]}